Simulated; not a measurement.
{"material": "A free film of rutile (P4₂/mnm) GeO2 with (001) faces, 6 layers of cations thick, at its crystal's own lattice, bare", "series": ["A free film of rutile (P4₂/mnm) GeO2 with (001) faces, at its crystal's own lattice, bare. What changes is the thickness."], "method": "Plane-wave PAW DFT in VASP 6.6.1, with static nuclei and a 600 eV cutoff, on a neutral periodic film of Ge6O12 with 14 Å of vacuum and a dipole correction. It was cut from the crystal's r²SCAN+rVV10 structure (indexed on a cell of 4.404, 4.404 and 2.875 Å at 90.0°, 90.0° and 90.0°), with a face of 4.404 × 4.404 Å at 90.0°. Energies are on a 2×4 k-mesh that is shifted off Γ. Levels are on a 4×4 one with Γ, which can miss a band's edge, and so are HSE06's energies, as differences from r²SCAN+rVV10's. One-shot HSE06 is HSE06's energy and levels on r²SCAN+rVV10's orbitals, without self-consistency. There is no vibrational energy, substrate or electrode. The learned potential PET-MAD, with an electrostatic term of ours, relaxed 155 arrangements of a face on 1 cut between the layers of cations, with the inside held, and then 10 whole films. With its steps, r²SCAN+rVV10 relaxed 1 structure. No larger cell was searched, and no other phase unless the film fell into it. Every atom was free, with no symmetry. The other functionals' values are single points on that structure and on its crystal's. By our own marks, a film keeps its phase if at most a twentieth of its middle layers' bonds break, as few are new, and as vectors they lie within 0.35 Å of the crystal's on average. A bond that moves by over 1.2 Å counts as broken.", "known_errors": ["r²SCAN+rVV10's bare surface energies, as means over Wulff shapes, against 17 measured on oxides, nearly all by calorimetry on powders: 28% off on average (our mark is 25%), and 7 are too large in size; the changes between them are 79% off (mark 50%), and 37 of 49 go the right way. This missed our marks. The measurements disagree too: monoclinic ZrO2 has 3.45 J/m² by its heat of solution (Radha et al., 2009), and 1.93 by that of adsorbing water (Drazin and Castro, 2015).", "r²SCAN+rVV10's shifts of the outer atoms, against 18 from diffraction on TiO2, Al2O3, MgO and ZnO: 64% off on average (our mark is 40%), and 12 are too large in size; 16 of 18 have the right sign. This missed our marks.", "The crystals' ionisation energies in HSE06, one-shot or self-consistent, against 9 from photoemission on oxides and GaN: 7% off on average (our mark is 10%), and 3 are too large in size; the changes between them are 71% off (mark 50%), and 24 of 27 go the right way. This missed our marks.", "A search with twice the effort, from another seed, found a lower form, by over 0.02 J/m², in 0 of 40 bare films that keep their phase. The largest gain was 0.00 J/m², or 0% of their mean surface energy.", "The records give the forms so found, but a film with no such start may have missed as much.", "In PBEsol, Quantum ESPRESSO's energies for each area differ from VASP's by 1.1% on average, in 82 of our bare films.", "On average over the 15 of our bare GeO2 films that had both, one-shot HSE06 differs from self-consistent HSE06 by 0.5% in the energy for each area, +0.01 eV (+0.1%) in the ionisation energy and -0.02 eV (-0.6%) in the gap."], "thickness_at_the_crystal's_density_nm": 0.86, "r²SCAN+rVV10_phase": "Of the 24 bonds that its middle has as cut, it has broken 0, and it has made 0 new. As vectors they lie 0.17 Å from the crystal's. The coordination there is 5.8. So it keeps its phase.", "energies": {"about": "The film's energy over that of its crystal, for the area of its two faces, so it's their mean.", "surface_energy_J_per_m2": {"r²SCAN+rVV10": 2.486, "r²SCAN": 2.231, "PBEsol": 2.082, "LDA": 2.43, "one-shot HSE06": 2.103, "HSE06": 2.095, "spread_as_percent_of_the_main_value": 16}, "the_compound's_usual_phase": "rutile (P4₂/mnm)", "the_film's_energy_over_that_phase's_crystal_meV_per_cation": {"r²SCAN+rVV10": 1003.3, "r²SCAN": 900.1, "PBEsol": 840.1, "LDA": 980.6, "one-shot HSE06": 848.7, "HSE06": 845.6}}, "r²SCAN+rVV10_stress": {"about": "The film's stress beyond its crystal's, as the mean of its two faces. It's positive where a face would shrink, and x is along the cell's first axis.", "surface_stress_N_per_m": {"xx": 4.65, "yy": 4.64, "xy": 0.0}}, "levels_eV": {"the_top's_vacuum_over_the_bottom's": {"r²SCAN+rVV10": 0.0, "r²SCAN": 0.0, "PBEsol": 0.0, "LDA": 0.0, "HSE06": 0.0}, "about_the_edges": "Against the vacuum beside each face. The film's own edges are its last filled and first empty levels, wherever in the film they lie. The crystal's edges are those of the bulk, placed by the mean potential at the middle layers' cations, so they leave out surface states and confinement.", "the_film's_own_edges": {"r²SCAN+rVV10": {"top": {"ionisation_energy": 7.35, "electron_affinity": 6.02}, "bottom": {"ionisation_energy": 7.35, "electron_affinity": 6.02}, "gap": 1.33}, "one-shot HSE06": {"top": {"ionisation_energy": 8.26, "electron_affinity": 5.71}, "bottom": {"ionisation_energy": 8.25, "electron_affinity": 5.71}, "gap": 2.54}, "HSE06": {"top": {"ionisation_energy": 8.21, "electron_affinity": 5.64}, "bottom": {"ionisation_energy": 8.2, "electron_affinity": 5.64}, "gap": 2.57}}, "the_crystal's_edges": {"r²SCAN+rVV10": {"top": {"ionisation_energy": 7.32, "electron_affinity": 4.86}, "bottom": {"ionisation_energy": 7.32, "electron_affinity": 4.86}, "gap": 2.46}, "one-shot HSE06": {"top": {"ionisation_energy": 8.22, "electron_affinity": 4.54}, "bottom": {"ionisation_energy": 8.21, "electron_affinity": 4.54}, "gap": 3.68}, "HSE06": {"top": {"ionisation_energy": 8.17, "electron_affinity": 4.44}, "bottom": {"ionisation_energy": 8.17, "electron_affinity": 4.44}, "gap": 3.73}}}, "r²SCAN+rVV10_structure": {"about": "Coordinations are Hoppe's effective ones, with their weighted bond lengths. An anion's charge is Bader's, with its hydrogens'. A face's anions are those down to 1.2 Å under its outer layer of cations.", "space_group_within_0.05_A": "P-42_1m", "its_cut_leaves_two_like_faces": true, "the_crystal": {"coordination": 6.0, "bond_A": 1.887, "bader_charge_e": 2.59, "anions": ["4 O on 3 cations at 1.89 Å, -1.30 e"]}, "layers_of_cations_from_the_top": {"coordination": [4.0, 5.8, 5.8, 5.8, 5.8, 4.0], "bond_A": [1.789, 1.931, 1.892, 1.892, 1.932, 1.789], "bader_charge_e": [2.39, 2.53, 2.57, 2.57, 2.53, 2.39]}, "spacings_between_them_A": [0.981, 1.792, 1.168, 1.792, 0.981], "their_changes_from_the_crystal's_percent": [-31.8, 24.7, -18.7, 24.7, -31.8], "each_face's_anions_and_any_foreign_ones_inside": {"top": ["2 O on 2 cations at 1.87 Å, -1.18 e"], "bottom": ["2 O on 2 cations at 1.87 Å, -1.18 e"]}, "cell_A": [[4.404, 0.0, 0.0], [0.0, 4.404, 0.0], [0.0, 0.0, 21.5]], "fractional_positions": {"O": "0.7798 0.2204 0.6747; 0.2199 0.7802 0.6747; 0.7032 0.7038 0.5973; 0.2964 0.2970 0.5973; 0.1971 0.8030 0.5364; 0.8025 0.1978 0.5364; 0.3024 0.3031 0.4636; 0.6971 0.6978 0.4636; 0.7964 0.2039 0.4027; 0.2031 0.7971 0.4027; 0.7198 0.7206 0.3253; 0.2797 0.2805 0.3253", "Ge": "0.4999 0.5002 0.6561; 0.9999 0.0003 0.6105; 0.4998 0.5004 0.5272; 0.9998 0.0004 0.4728; 0.4997 0.5005 0.3895; 0.9997 0.0005 0.3439"}}, "run_times": ["a crystal's r²SCAN+rVV10 relaxation in VASP, with steps from PET-MAD, 2 runs (6 to 12 atoms): 347 to 884 s each on 16 vCPUs (AMD EPYC).", "a search of the faces with the learned potential PET-MAD, 2 runs (18 atoms): 61 to 70 s each on 16 vCPUs (AMD EPYC).", "a film's r²SCAN+rVV10 relaxation in VASP, with steps from PET-MAD (18 atoms): 207 s on 16 vCPUs (AMD EPYC).", "a film's single points in VASP, in r²SCAN+rVV10, r²SCAN, PBEsol and the LDA, with Bader's charges by critic2 (18 atoms): 330 s on 16 vCPUs (AMD EPYC).", "a film's one-shot HSE06 single point in VASP, after one in r²SCAN+rVV10 (18 atoms): 241 s on 16 vCPUs (AMD EPYC).", "a film's HSE06 single point in VASP, after one in r²SCAN+rVV10 (18 atoms): 1,648 s on 32 vCPUs (AMD EPYC).", "a crystal's single points in VASP, in r²SCAN+rVV10, r²SCAN, PBEsol and the LDA, with Bader's charges by critic2 (6 atoms): 159 s on 8 vCPUs (AMD EPYC).", "a crystal's one-shot HSE06 single point in VASP, after one in r²SCAN+rVV10 (6 atoms): 295 s on 8 vCPUs (AMD EPYC).", "a crystal's HSE06 single point in VASP, after one in r²SCAN+rVV10, 2 runs (6 atoms): 2,051 to 4,934 s each on 32 vCPUs (AMD EPYC).", "a crystal's single points in VASP, in r²SCAN+rVV10, r²SCAN, PBEsol and the LDA, with Bader's charges by critic2 (6 atoms): 267 s on 16 vCPUs (AMD EPYC).", "a crystal's one-shot HSE06 single point in VASP, after one in r²SCAN+rVV10 (6 atoms): 287 s on 16 vCPUs (Intel Xeon)."]}